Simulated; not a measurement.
{"formula": "RhSnS", "space_group": "P2_1/c", "property": "point defect", "of": {"defect": "interstitial H"}, "method": {"name": "HSE06 supercell at one k-point, with the atoms held where r²SCAN left them after a search in PBEsol, and corrected for its size", "program": "VASP 6.6.1, with our DFT code for the band gap and the permittivities, our DFT code for the step to the valence-band top, and pydefect 0.10.1 for the correction", "known_error": "Hydrogen's levels were 0.09 eV from measured ones on average in eight semiconductors. Any check of this hybrid's levels against measurement, here or in the notes, used r²SCAN's step from the supercell's highest filled level to the valence-band top. None was repeated with the hybrid's own step, which is used here. That step is calculated in our DFT code, and is taken to be the same in VASP."}, "notes": ["Charges from +1 to −1 were calculated, in a supercell of 72 atoms whose images lie 11.7 Å apart. There, at one mean-value k-point, away from Γ, VASP relaxed 13 defect structures with PBEsol, and then, with r²SCAN, the best at each charge that the defect held. A relaxation stops, often at its first step in the second functional, once it is predicted to gain under 4 meV more in the first or 8 meV in the second, and that gain is counted. One that runs out of steps may have up to 50 meV left. The size correction (after Kumagai and Oba) uses a static permittivity of 30 to 41 by axis.", "This method can miss carriers that trap themselves on low-spin Co in its oxides, so it may miss one on Rh here, and a shallow level may in truth be deep.", "Only its likeliest places were calculated, so a lower one may have been missed. Only the nearest neighbours are listed, so longer bonds may be left out.", "A shallow level's depth isn't the hybrid's own, since the model takes its mass and permittivity from the study in r²SCAN."], "caution": "Some of these results are doubtful; see the notes after them.", "structure": {"cell": {"a": 6.234, "b": 6.208, "c": 6.264, "beta": 111.93}, "sites": [["Rh", "4e", 0.2024, 0.0128, 0.1945], ["Sn", "4e", 0.3516, 0.6319, 0.1272], ["S", "4e", 0.1499, 0.1313, 0.8186]], "relaxed_in": "r²SCAN", "starting_structure": "a calculated one from the Alexandria database"}, "values": {"host_band_gap_eV": 0.55, "stable_charges": null, "transition_levels": [{"charges": "+1/0", "above_valence_band_eV": 0.52, "below_conduction_band_eV": 0.03, "kind": "shallow donor"}]}, "ground_state": {"method": "r²SCAN", "program": "our DFT code", "energy_above_hull_meV_per_atom": 0, "magnetic_order": "none"}, "notes_on_the_results": {"notes": ["VASP then ran HSE06 on two of the defect's structures and on the perfect cell, with the atoms held. Those are the states that were stable in r²SCAN or might become so, and the hybrid hasn't tested any other charge. The valence-band top is the perfect cell's highest level, moved by HSE06's own step from its k-point to the true top, and the gap of 0.6 eV is HSE06's by our DFT code. These values leave out spin–orbit coupling, which hardly changes the ground state's gap. The step from the perfect cell's highest filled level to the valence-band top is 0.40 eV, by two HSE06 runs in our DFT code on r²SCAN's structures: the perfect supercell at its one k-point, and the crystal's own cell on a k-mesh. Having only one k-point shifts that level, usually downwards through the exact exchange, and counting the step from it cancels that error.", "The level (+1/0) is shallow: no deeper state of its electron was found, and a hydrogen-like model with a calculated band mass of 2.8 free-electron masses binds it by roughly 0.033 eV.", "Counting from the valence-band top, the study from r²SCAN's energies, in the same gap, has (+1/0) shallow, about 0.033 eV from the conduction-band bottom by a hydrogen-like model.", "At a charge of +1, it has 1 Rh at 1.61 Å.", "In HSE06 some of the charge is in a band at a charge of 0, so that state is left out.", "These further numbers aren't settled. A state at a charge of 0 isn't counted, since some of the charge is in a band. If it is counted, then by HSE06's own states, at +1 and 0, (+1/0) lies 0.20 eV below the conduction-band bottom. The energy of so spread an electron depends on the cell. At its one k-point, the perfect crystal's lowest empty level lies 0.00 eV above the conduction-band bottom, and the electron gains up to 0.10 eV by exchange with itself.", "This study doesn't settle the stable charges, so no value is given for them.", "The remaining notes are on the crystal's structure and ground state.", "In r²SCAN, a gap as narrow as this crystal's is often half the real one, or less."]}, "run_times": {"this_property": ["Our DFT code, r²SCAN single point (12 atoms, 40 k-points): 14 s on 4 vCPUs (Intel Xeon Platinum 8175M).", "Our DFT code, HSE06 single point with band energies, 2 runs (12 atoms, 72 k-points): 3.5 min (bands at 5 k-points) and 3.7 min (bands at 7 k-points) on 16 vCPUs.", "Our DFT code, HSE06 single point (12 atoms, 72 k-points): 1.9 min on 16 vCPUs (AMD EPYC).", "Our DFT code, r²SCAN single point with band energies (12 atoms, 90 k-points, bands at 4 k-points): 6 s on 16 vCPUs (AMD EPYC).", "Our DFT code, r²SCAN DFPT Γ-point phonons, permittivity and Born charges with their ground state (12 atoms, 180 k-points, 8×8×8 k-mesh for the density and further k-points of its own for the field's response): 4.0 min on 16 vCPUs (AMD EPYC).", "pydefect, finite-size charge corrections, 14 runs: 2 to 3 s each on 4 vCPUs, summing to 36 s.", "Our DFT code, HSE06 single point of the perfect supercell for the step to the valence-band top (72 atoms, 1 k-point): 2.3 min on 16 vCPUs (Intel Xeon).", "Our DFT code, HSE06 single point with band edges for the step to the valence-band top (12 atoms, 100 k-points): 2.8 min on 16 vCPUs (Intel Xeon).", "Its runs, timed or not, include those on the perfect crystal, and the semilocal search for the defect's structures."]}}